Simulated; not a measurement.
{"formula": "W2AlGe3", "space_group": "P4mm", "property": "optical response and colour of a metal", "method": {"name": "r²SCAN", "program": "dft", "known_error": "In our tests on 21 metals, its reflectance near 633 nm missed the measured one by 4 percentage points in the median, but by 19 to 28 in copper, TiN and AuAl₂, and in an earlier test by 38 in VN."}, "notes": ["The spectrum is that of independent particles, without local fields or spin–orbit coupling. The free electrons' damping isn't calculated, but taken as 0.1 eV. The transitions between bands are smeared by 0.1 eV, and their lifetimes, which would smooth peaks and dips, are left out.", "A reflectance is a flat surface's at normal incidence, and the colour is that of its mirror reflection in daylight. They and ε are means over polarisations. The film is free-standing and has that mean ε, and the sunlight is AM1.5G. The sphere is far smaller than the wavelength, and a value for a range is a mean over photon energy. The dip is the lowest clear local minimum from 390 to 750 nm, and its place is only rough.", "The lowest plasmon is taken as the first energy at which ε₁ rises through zero with an ε₂ under 2, or under 5 if that zero is sharp. The strongest peak of energy loss can lie far higher. Over 8 eV ε₁ often grazes zero, so the plasmon can be many eV wide, and another zero could have counted. Its energy hasn't been tested against measurement."], "structure": {"cell": {"a": 3.299, "c": 8.268}, "sites": [["W", "1a", 0, 0, 0], ["W", "1b", 0.5, 0.5, 0.4931], ["Al", "1a", 0, 0, 0.6663], ["Ge", "1a", 0, 0, 0.3431], ["Ge", "1b", 0.5, 0.5, 0.1614], ["Ge", "1b", 0.5, 0.5, 0.8295]], "relaxed_in": "r²SCAN", "starting_structure": "a guess, made by putting other elements into another crystal's structure, and relaxing or resizing it with learned potentials"}, "values": {"unscreened_plasma_energy_of_free_electrons_eV": 3.61, "least_unscreened_plasma_energy_over_polarisations_eV": 2.45, "polarisation_of_plasmon_and_onset": "across c", "lowest_plasmon_eV": 20.52, "interband_onset_eV": null, "reflectance_percent": {"450 nm": 47, "550 nm": 48, "633 nm": 50, "650 nm": 50}, "permittivity_at_633_nm": {"ε1": 20, "ε2": 21}, "dip_in_reflectance": {"wavelength_nm": 480, "reflectance_percent": 45}, "interband_ε2": {"0.5 eV": 23, "0.75 eV": 14, "1 eV": 12, "1.25 eV": 10, "1.5 eV": 11, "2 eV": 21, "3 eV": 18, "5 eV": 19}, "colour_CIELAB": {"L*": 75, "a*": 2, "b*": 1, "C*": 2}, "sunlight_absorbed_by_an_opaque_piece_percent": 52, "daylight_through_a_10_nm_film_percent": 20, "width_of_hyperbolic_range_eV": 0.0, "absorption_of_a_small_sphere_in_water_um2_per_um3": {"400 to 700 nm": 6.6, "700 to 1350 nm": 3.8}, "mean_interband_ε2_from_800_to_2500_nm": 13}, "ground_state": {"method": "r²SCAN", "program": "dft", "energy_above_hull_meV_per_atom": 77, "magnetic_order": "none"}, "notes_on_the_results": {"notes": ["The free electrons' plasma energy is 3.61 eV (4.1 across c and 2.5 along c). The plasmon is given for light polarised across c, where the crystal conducts best. That polarisation's ε₁ first rises through zero at 0.90 eV, but with an ε₂ of 12 that is too damped to count as a plasmon. The lowest zero that is sharp, or has little loss, is the plasmon at 20.52 eV.", "Up to 8 eV, the mean ε₂ of the transitions between bands has local peaks of 21 at 2.0 eV, 28 at 3.4 eV, 21 at 4.6 eV and 24 at 6.0 eV. For light polarised across c, the ε₂ of the transitions between bands is already over 1 at 0.3 eV, the lowest energy that is looked at, so no onset is given. A clear window, in which it stays under 1 just above the plasmon, is looked for only where the plasmon lies under 5 eV.", "At 633 nm, depending on the polarisation, it reflects 47% across c and 55% along c, a contrast of 8 points.", "Between 0.5 and 5 eV, a small sphere of it in water absorbs with its most prominent peak at 0.88 eV, where its cross-section for each volume is 5.7 μm² per μm³ and ε is −0.84 + 12i for the polarisation that absorbs most. By 5 eV that cross-section has risen further, to 25. The sphere's plasmon needs ε₁ near −3.5 and a small ε₂.", "From 4.84 eV to 5.33 eV, ε₁ is negative for one polarisation and positive for another, and that is the widest of several such stretches. But to count as hyperbolic it has to be larger in size than ε₂ in both, and no such range is 0.05 eV wide. Within that stretch it comes nearest at 5.20 eV, where ε is −0.74 + 18i across c and 2.6 + 16i along c."]}, "run_times": {"this_property": ["r²SCAN single point with independent-particle optics (6 atoms, 726 k-points, 363-point k-mesh for the optics, 76 bands, k·p interpolation between the k-points): 68 s on 4 vCPUs (AMD EPYC)."]}}